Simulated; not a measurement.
{"formula": "C10H10Cl2N6O2Zn", "space_group": "P2_1/m", "property": "spin–orbit splittings at the band edges", "method": {"name": "r²SCAN with spin–orbit coupling", "program": "dft", "known_error": "In our tests on 11 semiconductors with no atom heavier than tellurium, r²SCAN's split-off energies were typically 5% under the measured ones (in Carrier and Wei, arXiv:cond-mat/0403409), while its gaps are usually too narrow, and its spin splittings have had only one test against measurement (Sakano et al., arXiv:1205.3005)."}, "notes": ["The bands, and so the gap, were made self-consistent with spin–orbit coupling, with no atom moved.", "The crystal has an inversion, which with time reversal keeps every level twofold, so no band's spins are split.", "Coordinates of k are in the reciprocal axes of the conventional cell.", "The remaining notes are on the crystal's structure and ground state.", "In a crystal of molecules, the gap in r²SCAN+rVV10 was typically 35 to 45% narrower than by G₀W₀ in our tests."], "values": {"r²SCAN_gap_without_the_coupling_eV": 2.79, "r²SCAN_gap_with_the_coupling_eV": 2.79, "valence_top_at": "zone-boundary point k = (0.5, 0, 0)", "conduction_bottom_at": "Γ", "valence_spin_splitting_meV": 0, "valence_spin_splitting_coefficient_α_eV_Å": 0, "conduction_spin_splitting_meV": 0, "conduction_spin_splitting_coefficient_α_eV_Å": 0}, "structure": {"cell": {"a": 5.226, "b": 19.019, "c": 6.815, "beta": 103.72}, "sites": [["Zn", "2e", 0.1436, 0.25, 0.1977], ["C", "4f", 0.218, 0.6041, 0.7167], ["C", "4f", 0.4103, 0.6506, 0.6853], ["C", "4f", 0.3628, 0.1362, 0.9852], ["C", "4f", 0.4459, 0.5888, 0.042], ["C", "4f", 0.4742, 0.5546, 0.2433], ["O", "4f", 0.3145, 0.0598, 0.6281], ["N", "4f", 0.2355, 0.5734, 0.8947], ["N", "4f", 0.2663, 0.5193, 0.2715], ["N", "4f", 0.3832, 0.1668, 0.1644], ["H", "4f", 0.0477, 0.5928, 0.595], ["H", "4f", 0.0989, 0.5159, 0.1617], ["H", "4f", 0.198, 0.1508, 0.8626], ["H", "4f", 0.2789, 0.0079, 0.4038], ["H", "4f", 0.3973, 0.6757, 0.5405], ["Cl", "2e", 0.1397, 0.25, 0.5194], ["Cl", "2e", 0.8164, 0.25, 0.9276]], "relaxed_in": "r²SCAN+rVV10", "starting_structure": "a measured one from the Crystallography Open Database"}, "ground_state": {"method": "r²SCAN+rVV10", "program": "dft", "energy_above_hull_meV_per_atom": 194, "magnetic_order": "none"}, "notes_on_the_results": {"notes": ["Without the coupling, neither edge is a threefold level that lies clear of the other bands, so no split-off energy is given.", "The remaining notes are on the crystal's structure and ground state.", "Its volume ends 7% smaller than in the measured structure from which it began. The calculation leaves out thermal and zero-point expansion."]}, "run_times": {"this_property": ["r²SCAN single point, 2 runs (62 atoms): 12 s (16 k-points) and 25 s (60 k-points) on 16 vCPUs (Intel Xeon).", "r²SCAN single point with band energies, 2 runs (62 atoms, 16 k-points): 25 s (bands at 20 k-points) and 36 s (bands at 51 k-points) on 16 vCPUs.", "r²SCAN+SOC single point with band energies (62 atoms, 16 k-points, with a search for the band edges over many further k-points): 35 s on 16 vCPUs (Intel Xeon).", "Together these used 35 vCPU-minutes."]}}